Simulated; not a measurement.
{"formula": "CsCuInCl6", "space_group": "C2", "property": "effective masses", "method": {"name": "r²SCAN+rVV10 without spin–orbit coupling or phonons, as the bare bands' conductivity masses, averaged over each edge's carriers at 300 K", "program": "The DFT code and BoltzTraP2 26.3.1"}, "notes": ["A carrier's mass is the harmonic mean over directions.", "The distance to the next band is the least at one k-point, among the states within 0.1 eV of the edge.", "A density-of-states mass is that of one band with both spins which would hold as many carriers.", "Spin–orbit coupling on its heavy atoms can change the masses markedly.", "The moments are held in their order, which a real crystal may have lost at 300 K. Another order, even of nearly the same energy, can halve or double a heavy mass.", "Values are capped at 50 mₑ. A heavier mass is only rough, and the interpolation's noise can make it far too light.", "Coordinates of k are in the reciprocal axes of the conventional cell.", "The remaining notes are on the crystal's structure and ground state.", "Without a U, the gap in r²SCAN+rVV10 of a compound with moments on an open d shell can be several times too narrow.", "r²SCAN+rVV10 can choose the wrong magnetic order, or give one to a crystal that really has none."], "caution": "Some of these results are doubtful; see the notes after them.", "values": {"electron_mass_mₑ": 10, "electron_masses_by_direction_mₑ": {"at 4° from [101]": 7.1, "along b": 8.4, "at 4° from [10−1]": 31}, "electron_density_of_states_mass_mₑ": 6.6, "effective_density_of_conduction_states_at_300_K_per_cm3": 4.3e+20, "conduction_bottom_at": "near k = (0, 0.67, 0.5)", "distance_to_the_next_conduction_band_of_its_spin_eV": 2.61, "distance_to_the_conduction_bottom_of_the_other_spin_eV": 2.48, "hole_mass_mₑ": 27, "hole_masses_by_direction_mₑ": {"at 3° from a": 13, "along b": 37, "at 3° from the normal to the ab plane": "over 50"}, "hole_density_of_states_mass_mₑ": 12, "effective_density_of_valence_states_at_300_K_per_cm3": 1.1e+21, "valence_top_at": "zone-boundary point k = (0, 0, 0.5)", "distance_to_the_next_valence_band_of_its_spin_eV": 0.25, "distance_to_the_valence_top_of_the_other_spin_eV": 0.05}, "structure": {"cell": {"a": 6.729, "b": 10.6, "c": 7.775, "beta": 95.23}, "sites": [["Cs", "2a", 0, 0, 0], ["Cu", "2b", 0, 0.7034, 0.5], ["In", "2b", 0, 0.3573, 0.5], ["Cl", "4c", 0.129, 0.5481, 0.6814], ["Cl", "4c", 0.18, 0.2197, 0.7146], ["Cl", "4c", 0.1821, 0.854, 0.6594]], "relaxed_in": "r²SCAN+rVV10", "starting_structure": "a calculated one from the Alexandria database"}, "ground_state": {"method": "r²SCAN+rVV10", "program": "dft", "energy_above_hull_meV_per_atom": 51, "magnetic_order": "ferromagnetic", "kind_of_order_is_decided_in_this_method": false}, "notes_on_the_results": {"notes": ["Holes, whose edge lies at the zone-boundary point k = (0, 0, 0.5): 13.3 mₑ at 3° from a, 37.4 along b and 100 at 3° from the normal to the ab plane, with a harmonic mean of 26.9. Their density-of-states mass, that of one band with both spins which would hold as many carriers as all their valleys do, is 12.1 mₑ. At the edge's own wavevector, the next band of its spin lies 0.69 eV lower. Among the states within 0.1 eV of the edge, that vertical distance falls to about 0.25 eV. The other spin's edge lies about 0.05 eV lower.", "HSE06 puts the valence top at Γ, so the holes' masses may differ from these.", "The gap of these bands, 1.20 eV, is well under HSE06's, 2.93, but HSE06 can overstate the gaps of such compounds, so either may be the nearer.", "The remaining notes are on the crystal's structure and ground state.", "The magnetic order is undecided, since the lowest states are too close to rank with confidence."], "on_the_method": {"known_error": "We have no test on magnets or on bands as narrow as its electrons' and holes', whose masses depend strongly on the functional, and whose real carriers often hop as small polarons."}}, "run_times": {"this_property": ["r²SCAN+rVV10 single point with band energies, 5 runs (9 atoms, 196 k-points, spin-polarised): from 30 s (bands at 1 k-point) to 1.7 min (bands at 320 k-points) on 16 vCPUs (Intel Xeon), summing to 5.3 min.", "BoltzTraP2, band interpolation and Boltzmann transport (9 atoms, 4 bands, 317 irreducible k-points): 5 s on 4 vCPUs (Intel Xeon).", "Together these used 86 vCPU-minutes."]}}